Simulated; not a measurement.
{"formula": "YbP", "space_group": "Fm-3m", "property": "the elastic constants, and the bulk, shear and Young's moduli", "method": {"name": "small strains, starting from the crystal as relaxed in revTPSS", "program": "VASP 6.6.1", "run_in": "revTPSS", "as_run": ["VASP strained the relaxed crystal, in revTPSS."], "in_general": "The cell is strained slightly along each independent direction, its atoms are relaxed, and the elastic constants are read from the stresses, in the ground state's own method and magnetic order. The moduli are Hill's means for a dense polycrystal at 0 K. They say how a perfect crystal gives at first, and nothing of when it yields or breaks. Our DFT code, VASP or ABINIT gives the forces and stresses, and our own scripts fit the constants to them. Outside our DFT code they also relax the atoms, and they correct VASP's stress for its cutoff."}, "notes": ["VASP strained the relaxed crystal, in revTPSS."], "caution": "Some of these results are doubtful; see the notes after them.", "structure": {"cell": {"a": 5.556}, "sites": [["Yb", "4a", 0, 0, 0], ["P", "4b", 0.5, 0.5, 0.5]], "relaxed_in": "revTPSS", "starting_structure": "a calculated one from the Materials Project"}, "values": {"bulk_modulus_in_GPa": null, "shear_modulus_in_GPa": null, "Young's_modulus_in_GPa": null}, "notes_on_the_results": {"notes": ["Stiffness: no reliable result. A strained cell lies 1.5 meV per atom lower than it would if its stress were linear in the strain, so the stresses give no reliable elastic constants. That can happen where a strain lets an open shell's orbitals or spins settle into another state, or where the crystal is near an instability.", "A linear fit to the stresses all the same gives, in GPa, C₁₁ = 190, C₁₂ = 15.0, C₄₄ = 27.4 (atoms relaxed under strains of about 2%, averaged over magnetic domains). Hill's mean of those gives a bulk modulus of 73.4 GPa and a shear modulus of 44.7 GPa. These numbers may be far off, and don't count as results."]}, "run_times": {"this_calculation": ["The learned potential PET-OMat, finite-difference Hessian to precondition DFT's relaxation, 5 runs (4 atoms): 1 to 2 s each on 4 vCPUs (AMD EPYC), summing to 6 s.", "VASP, revTPSS relaxation in a fixed cell for the elastic constants, 5 runs (4 atoms, 19×19×19 k-mesh, spin-polarised, 1 step): 23 min to 4.1 h each on 32 vCPUs, summing to 13 h.", "Together these used 401 vCPU-hours."]}}